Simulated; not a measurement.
{"formula": "ScIrPdAl", "space_group": "F-43m", "property": "plasma frequency and Fermi velocity", "method": {"name": "r²SCAN", "program": "The DFT code and BoltzTraP2 26.3.1", "known_error": "In our tests on 28 metals, its plasma frequencies missed the measured ones by 13% in the median and were mostly too high, most of all in the magnets Fe and FeSn, at 1.7 and 2.6 times the measured."}, "notes": ["BoltzTraP2 interpolated the bands from 120 irreducible k-points. The sums over the Fermi surface are at 300 K, without spin–orbit coupling. The plasma frequency is Drude's, unscreened. All electrons are taken to have one mean free path λ, which isn't calculated. Correlations that make electrons heavier are left out."], "values": {"plasma_frequency_eV": 5.88, "rms_fermi_velocity_1e5_m_per_s": 6.73, "resistivity_times_mean_free_path_1e-16_ohm_m2": 9.69}, "structure": {"cell": {"a": 6.274}, "sites": [["Sc", "4a", 0, 0, 0], ["Ir", "4c", 0.25, 0.25, 0.25], ["Pd", "4d", 0.75, 0.75, 0.75], ["Al", "4b", 0.5, 0.5, 0.5]], "relaxed_in": "r²SCAN", "starting_structure": "a calculated one from the Alexandria database"}, "ground_state": {"method": "r²SCAN", "program": "dft", "energy_above_hull_meV_per_atom": 27, "magnetic_order": "none"}, "notes_on_the_results": {"notes": ["On their own k-mesh, these sums have 0.45 states per eV and atom at the Fermi level."]}, "run_times": {"this_property": ["r²SCAN single point with band energies, 3 runs (4 atoms, 9×9×9 k-mesh): from 7 s (bands at 56 k-points) to 11 s (bands at 320 k-points) on 4 vCPUs (AMD EPYC), summing to 26 s.", "BoltzTraP2, band interpolation and Boltzmann transport, 2 runs (4 atoms, 3 bands): 9 s (120 irreducible k-points) and 10 s (56 irreducible k-points) on 4 vCPUs (Intel Xeon).", "Together these used 3.0 vCPU-minutes."]}}